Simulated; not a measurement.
{"property": "XPS core-level shifts at a defect", "host": "monoclinic HfO₂", "formula": "HfO2", "space_group": "P2_1/c", "defect": "an interstitial O", "symbol": "O_i(-2)", "charge": -2, "series": ["Core-level shifts of the host's atoms around native defects in monoclinic HfO₂"], "method": "Every value is calculated by DFT, and not measured, in the plane-wave PAW program VASP 6.6.1. The cell has 144 sites, on a lattice from r²SCAN in our DFT code, with one mean-value k-point, a cutoff of 410 eV and the PAW files Hf_sv_GW and O. The start is the lowest state of this charge in an earlier search of many sites, shapes and spins, in r²SCAN and HSE06. Its relaxation is in the meta-GGA r²SCAN, as a closed shell. That state's bonds, charges and core levels are used to choose at most three atoms, within 5.5 Å of the defect. On that structure, r²SCAN, the screened hybrid HSE06 and the GGA PBEsol give each one's binding energy as the difference of two total energies (ΔSCF), without and with a whole core hole. Its electron leaves the cell, the valence electrons relax, and the atoms and the other core electrons are held. The hole has no spin, and there is no spin–orbit coupling. Such an energy holds a constant of the PAW file, so only its shift is given, from a reference in the same supercell. Our own code aligns each cell with the perfect one by its far atoms' core levels, and takes out the potential of a charged defect's images, as Kumagai and Oba's point charges (Phys. Rev. B 89, 195205) in the crystal's calculated static permittivity. Bader charges are from critic2, with the smooth valence density summed in the whole density's basins, so they can differ from all-electron ones. The warm-ups start from neutral atoms' density, which in a charged cell draws a harmless warning from VASP's mixer (BRMIX).", "definitions": "A positive shift is to a higher binding energy. It's that between two peaks of one sample, with one Fermi level, in the limit of few defects. A defect that moves the Fermi level also moves all the peaks together, which isn't counted. A charged defect's own potential is counted, with no screening by free carriers or by a nearby defect of the other sign. The initial-state part is from the Kohn–Sham core level in the ground state, and the screening part is the rest, which is negative where the electrons screen the hole better than at the reference. The final state is the one that an SCF with a closed shell reached, and there are no satellites, widths or intensities. Few atoms lie beside a dilute defect, so a shift doesn't show that its peak could be seen. A small v is a vacancy.", "lab_check": "This method missed its lab check, whose mark was a mean miss of 25%. On 36 shifts of a host's atom with one or two known bonds changed, r²SCAN's mean miss was 0.63 eV, or 56% of the measured shifts' mean size (59% in HSE06 and 52% in PBEsol). Of the 34 that were measured at 0.3 eV or more, it gave 33 the right sign and 1 almost no shift, but it gave the smaller shift of Si–H in silicon the wrong sign. All are lines of O, C, Si, Ge or As, so no metal's line was checked, and none was measured at a lone defect in a bulk crystal. They are of the same bond at a surface, at an interface or in a film, where its strain, screening and charge differ. Our shift was too large in 13 of the 14 where our defect was charged (mostly O–H), and too small in 15 of the 22 where it was neutral. On 6 shifts between two forms of a guest, mostly in heavily doped or implanted samples, r²SCAN's mean miss was 2.55 eV (89%), with every sign right. Most of that miss is from two shifts in SiO₂ between forms of opposite charge, which it made about 2.5 times too large.", "known_error": "In our tests in r²SCAN, a cell about twice as large moved 35 shifts at 16 charged defects by a mean 0.02 eV (1.5% of their mean size) and at most 0.08, and 12 shifts at 6 neutral ones by a mean 0.04 eV (6%) and at most 0.15, at a deep defect in silicon. A cutoff of 600 eV with harder PAW files for the light elements moved 20 shifts by a mean 0.01 eV (0.7%). Like atoms' core levels in the perfect cells differ by up to 0.04 eV, and mostly by under 0.01, so a shift of under 0.1 eV means little. Searching 61 defects again, with three times the random moves, found a lower state at 7 of their 183 stable charges (4%).", "notes": ["In our tests on a few gas molecules, this PAW file for Hf, with its frozen core, made Hf 4f shifts from the HfO₂ molecule's line about 0.3 eV (19%) larger than all-electron ΔSCF's in PySCF."], "lines": [{"line": "O 1s", "atom": "O1", "which": "part of the defect itself, on no site of O's own or sharing one", "neighbours_in_r²SCAN": "3 Hf at 2.07 to 2.17 Å and 5 O at 2.34 to 2.60 Å", "Bader_charge_in_r²SCAN_e": -1.28, "against": "the mean line of O's sites in the perfect crystal", "shift_eV": {"r²SCAN": -1.52, "HSE06": -1.56, "PBEsol": -1.43}, "agreement_between_methods": "The three methods agree on the sign. They span 0.13 eV, or 9% of their mean size.", "parts_in_r²SCAN_eV": {"initial_state": -1.35, "screening": -0.17}, "alignment_and_images_included_in_r²SCAN_eV": -0.3, "reference_sites_in_r²SCAN": [{"share": 0.5, "neighbours": "4 Hf at 2.14 to 2.25 Å", "Bader_charge_e": -1.35, "shift_from_the_mean_eV": 0.24}, {"share": 0.5, "neighbours": "3 Hf at 2.04 to 2.14 Å", "Bader_charge_e": -1.29, "shift_from_the_mean_eV": -0.24}]}, {"line": "Hf 4f", "atom": "Hf3", "which": "the Hf whose bonds the defect changes most, or one of several such, which is on or near a site of its own, 2.1 Å from the nearest part of the defect", "neighbours_in_r²SCAN": "8 O at 2.05 to 2.36 Å", "Bader_charge_in_r²SCAN_e": 2.62, "against": "the line of Hf in the perfect crystal", "shift_eV": {"r²SCAN": -0.64, "HSE06": -0.67, "PBEsol": -0.62}, "agreement_between_methods": "The three methods agree on the sign. They span 0.05 eV, or 8% of their mean size.", "parts_in_r²SCAN_eV": {"initial_state": -0.57, "screening": -0.07}, "alignment_and_images_included_in_r²SCAN_eV": -0.29, "reference_sites_in_r²SCAN": [{"neighbours": "7 O at 2.04 to 2.25 Å", "Bader_charge_e": 2.65}]}], "structure_in_r²SCAN": {"shape": "One O lies between the sites, with 3 Hf at 2.07 to 2.17 Å and 5 O at 2.34 to 2.60 Å. Of the host's other atoms, these have drawn together: Hf–O from 3.73 to 2.77 Å.", "largest_force_eV_per_Å": 0.03, "triplet_above_the_closed_shell_at_this_structure_and_k_point_eV": 4.45, "nearest_and_most_shifted_atoms": {"columns": "atom, x, y and z (Å from the defect's middle), Bader charge (e), and initial-state shift (eV; Hf 4f and O 1s) from its own site in the perfect crystal, or for one of the defect's own atoms from its reference", "rows": ["O1 0.000 0.000 0.000 -1.28 -1.35", "Hf2 -1.804 0.391 0.947 +2.63 -0.30", "Hf3 0.637 -1.943 0.532 +2.62 -0.57", "Hf4 1.056 0.100 -1.894 +2.65 -0.49", "O5 -0.731 -1.173 1.884 -1.28 -0.88", "O6 0.170 -1.742 -1.625 -1.28 -0.69", "O7 -1.082 2.250 0.371 -1.28 -0.60", "O8 1.891 1.639 -0.613 -1.34 -0.46", "O9 2.389 -0.956 -0.378 -1.35 -0.61", "O10 -0.579 1.246 -2.321 -1.29 -0.32", "O11 -2.746 -0.980 -0.409 -1.36 -0.34", "O12 1.390 1.659 2.013 -1.36 -0.42", "O13 1.867 -0.958 2.232 -1.35 -0.31", "Hf14 2.943 0.540 1.012 +2.65 -0.34", "Hf15 0.741 3.125 0.588 +2.64 -0.29", "Hf16 0.325 0.031 3.282 +2.62 -0.39", "O17 -3.284 -1.004 2.230 -1.34 -0.54", "O18 -3.683 1.654 2.009 -1.36 -0.67"]}, "primitive_cell_Å": ["5.1136 0.0000 -0.0068", "0.0000 5.1816 0.0000", "-0.8647 0.0000 5.2237"], "supercell_matrix": [[-1, 2, -1], [1, 2, 1], [2, -1, -1]], "nearest_image_Å": 12.4}, "run_times": ["r²SCAN relaxation in VASP, with core levels and a triplet's single point (145 atoms): 643 s on 16 vCPUs (AMD EPYC).", "r²SCAN relaxation of the perfect cell in VASP, with core levels and Bader charges (144 atoms): 341 s on 16 vCPUs (AMD EPYC).", "r²SCAN single point in VASP, and its Bader charges in critic2, 2 runs (144 to 145 atoms): 242 to 274 s each on 16 vCPUs (AMD EPYC).", "r²SCAN single points without a core hole and with each, in VASP, from a semilocal warm-up, 3 runs (144 to 145 atoms): 580 to 1,101 s each on 16 vCPUs (AMD EPYC).", "HSE06 single point without a core hole, in VASP, from a semilocal warm-up, 2 runs (144 to 145 atoms): 1,096 to 1,429 s each on 16 vCPUs (AMD EPYC, Intel Xeon).", "HSE06 single point with a core hole, in VASP, from a semilocal warm-up, 5 runs (144 to 145 atoms): 1,254 to 2,096 s each on 16 vCPUs (AMD EPYC, Intel Xeon).", "PBEsol single points without a core hole and with each, in VASP, from a semilocal warm-up, 3 runs (144 to 145 atoms): 336 to 549 s each on 16 vCPUs (AMD EPYC).", "PBEsol single point without a core hole, in VASP, from a semilocal warm-up (144 atoms): 222 s on 16 vCPUs (AMD EPYC)."]}